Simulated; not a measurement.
{"formula": "La3Al2Si4", "space_group": "C2/m", "property": "orbital make-up of the electronic states", "method": {"name": "r²SCAN, with Löwdin's projections of the states", "program": "our DFT code", "known_error": "In our tests on 61 crystals, our DFT code and VASP agreed within 0.05 eV on a centre and 1 point on a share nine times in ten, but another choice of orbitals often changes a share by 10 to 60% of itself, and typically moves a centre by 0.1 eV, or by 0.3 for an early metal's d and 0.7 for a metal's p."}, "notes": ["Our DFT code projects the states on free atoms' orbitals, made orthogonal by Löwdin's method, and our own script averages over energy, so counts and shares are approximate.", "A shell's centre is the mean energy of the middle 80% of its filled states, over all its element's atoms, and its marks are the means around their 10% and 90% points. Its count includes its share of the bonds, so a formally empty shell has one too.", "Energies are from the Fermi level, and states are counted down to −12 eV, or −17 for La 5d, Al 3p and Si 3p. A shell may have gaps between its marks, so its centre is a mean and needn't be a level. Weight in a distant band can pull a mark far out, and the centre too.", "Densities of states are of both spins, and are converged to about 5%, except beside narrow peaks and in dips. Those at the Fermi level are averaged over about 0.1 eV, so beside a steep edge they take in its tail.", "The rest of the states lies in shells that aren't named, such as most elements' outer s, or in no orbital, as between the atoms. Most metals' empty p shells aren't projected on, so their neighbours' counts and shares take in part of that weight.", "The d shell of La is wide enough to take in part of the neighbours' states, so its weight in the filled states and at the Fermi level can be too high.", "The f shell of La is empty in the free atom, so its count is mixed in from other states, and its weight in the filled states and at the Fermi level depends much on the projection."], "structure": {"cell": {"a": 11.457, "b": 4.219, "c": 8.487, "beta": 97.67}, "sites": [["La", "2a", 0, 0, 0], ["La", "4i", 0.3341, 0, 0.3302], ["Al", "4i", 0.3882, 0, 0.7233], ["Si", "4i", 0.0576, 0, 0.3927], ["Si", "4i", 0.2776, 0, 0.9501]], "relaxed_in": "r²SCAN", "starting_structure": "a calculated one from the Alexandria database"}, "values": {"filled_shells": {"La 5d": {"electrons_per_atom": 2.3, "centre_eV": -2.37, "lower_mark_eV": -7.4, "upper_mark_eV": -0.5}, "La 4f": {"electrons_per_atom": 0.2, "centre_eV": -1.71, "lower_mark_eV": -5.5, "upper_mark_eV": -0.1}, "Al 3p": {"electrons_per_atom": 2.1, "centre_eV": -3.44, "lower_mark_eV": -8.6, "upper_mark_eV": -0.9}, "Si 3p": {"electrons_per_atom": 2.8, "centre_eV": -3.57, "lower_mark_eV": -7.1, "upper_mark_eV": -1.6}}, "states_at_the_fermi_level_per_eV_per_atom": 0.53, "mean_states_per_eV_per_atom_in_ranges_from_the_fermi_level": {"−1.5 to 0 eV": 0.37, "−0.3 to 0 eV": 0.39, "0 to 0.3 eV": 0.65, "0 to 1.5 eV": 0.65}, "shares_at_the_fermi_level_percent": {"La 5d": 36, "Si 3p": 22, "Al 3p": 13, "La 4f": 12, "the rest": 18}, "states_at_the_fermi_level_per_eV_per_atom_of_its_element": {"La 5d": 0.58, "La 4f": 0.19, "Al 3p": 0.31, "Si 3p": 0.26}}, "ground_state": {"method": "r²SCAN", "program": "our DFT code", "energy_above_hull_meV_per_atom": 35, "magnetic_order": "none"}, "notes_on_the_results": {"notes": ["Within 1.5 eV of the Fermi level the density of states, per eV and atom and averaged over about 0.1 eV, is highest (0.93) at the upper end of that range. Within 1.5 eV of the Fermi level it is lowest (0.22) at −0.45 eV."]}, "run_times": {"this_property": ["Our DFT code, r²SCAN single point with density of states (9 atoms, 405 k-points, 2,312-point k-mesh for the density of states): 33 s on 16 vCPUs (AMD EPYC)."]}}